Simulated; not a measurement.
{"series": "dissociative adsorption, as the face changes (reaction: Si(SiH₃)₄(g) → Si(SiH₃)₃* + SiH₃*; crystal: Ge; cover of the other sites: H)", "what_changes": "the face", "about": "These values are gathered from the members' own records, and the series may have further members that aren't given here. A pair of members is compared in the methods that have both. The methods disagree on it if two put it in opposite orders, each by more than any stated margin, and it's otherwise too close to tell if one is within that margin. Signs are counted likewise. A percentage is null where the mean size is within the margin. Agreement between methods doesn't show that they're right.", "quantities": [{"quantity": "the barrier from the lowest earlier minimum on the surface to the saddle, in eV", "methods_and_checks": ["Plane-wave PAW DFT on slabs in the DFT code, with no zero-point terms. A learned potential proposed the structures, r²SCAN+rVV10 converged them, and any other method is a single point on those. This sort of step missed our check against measurements. Against 3 measured activation energies of hydrides' and HCl's sticking on Si(001) and Ge(001), with zero-point terms added and the lowest of our mechanisms for each, r²SCAN+rVV10 was off by 0.33 eV on average (98% of their mean size), and too low in each. On the same structures the error was 0.26 eV (77%) in HSE06-D3(BJ), 0.21 eV (62%) in rev-vdW-DF2, 0.19 eV (57%) in RPBE. An apparent activation energy of sticking is only a rough measure of the saddle's energy from the gas. RPBE has no dispersion term, so can put a state that dispersion binds, as it does a large adsorbed molecule, far too high. The methods' agreement is therefore also counted without it. A value “on a cluster” is a hybrid's on the slab, corrected to the named method on a cluster that is cut from it, and so isn't independent of that hybrid's."], "members": [{"member": "(001)-2×1, at the two atoms of one dimer (bare Ge and bare Ge)", "note": "Its own record lists a doubt.", "r²SCAN+rVV10": 0.82, "HSE06-D3(BJ)": 0.8, "rev-vdW-DF2": 0.91, "RPBE": 1.44, "ωB97M-V on a cluster": 1.11}, {"member": "(110), at two bonded surface atoms (bare Ge and bare Ge)", "r²SCAN+rVV10": 0.94, "HSE06-D3(BJ)": 0.98, "rev-vdW-DF2": 1.04, "RPBE": 1.28, "ωB97M-V on a cluster": 1.24}], "agreement": {"margin": 0.03, "all methods but RPBE and ωB97M-V on a cluster": {"on_each_member's_sign": {"agree": 2, "disagree": 0}, "on_each_pair's_order": {"agree": 1, "disagree": 0}}, "all methods": {"on_each_member's_sign": {"agree": 2, "disagree": 0}, "on_each_pair's_order": {"agree": 0, "disagree": 1}}, "HSE06-D3(BJ) against r²SCAN+rVV10": {"on_each_member's_sign": {"agree": 2, "disagree": 0}, "on_each_pair's_order": {"agree": 1, "disagree": 0}, "mean_difference": 0.01, "mean_absolute_difference_as_percent_of_the_mean_size": 3.4, "mean_absolute_difference_in_changes_between_members_as_percent_of_their_mean_size": 50.0}, "rev-vdW-DF2 against r²SCAN+rVV10": {"on_each_member's_sign": {"agree": 2, "disagree": 0}, "on_each_pair's_order": {"agree": 1, "disagree": 0}, "mean_difference": 0.095, "mean_absolute_difference_as_percent_of_the_mean_size": 10.8, "mean_absolute_difference_in_changes_between_members_as_percent_of_their_mean_size": 8.3}, "RPBE against r²SCAN+rVV10": {"on_each_member's_sign": {"agree": 2, "disagree": 0}, "on_each_pair's_order": {"agree": 0, "disagree": 1}, "mean_difference": 0.48, "mean_absolute_difference_as_percent_of_the_mean_size": 54.5, "mean_absolute_difference_in_changes_between_members_as_percent_of_their_mean_size": 233.3}, "ωB97M-V on a cluster against r²SCAN+rVV10": {"on_each_member's_sign": {"agree": 2, "disagree": 0}, "on_each_pair's_order": {"agree": 1, "disagree": 0}, "mean_difference": 0.295, "mean_absolute_difference_as_percent_of_the_mean_size": 33.5, "mean_absolute_difference_in_changes_between_members_as_percent_of_their_mean_size": 8.3}}}, {"quantity": "the largest rise on the whole way from the reactants to the products, any desorption included, in eV", "methods_and_checks": ["Plane-wave PAW DFT on slabs in the DFT code, with no zero-point terms. A learned potential proposed the structures, r²SCAN+rVV10 converged them, and any other method is a single point on those. This sort of step missed our check against measurements. Against 3 measured activation energies of hydrides' and HCl's sticking on Si(001) and Ge(001), with zero-point terms added and the lowest of our mechanisms for each, r²SCAN+rVV10 was off by 0.33 eV on average (98% of their mean size), and too low in each. On the same structures the error was 0.26 eV (77%) in HSE06-D3(BJ), 0.21 eV (62%) in rev-vdW-DF2, 0.19 eV (57%) in RPBE. An apparent activation energy of sticking is only a rough measure of the saddle's energy from the gas. RPBE has no dispersion term, so can put a state that dispersion binds, as it does a large adsorbed molecule, far too high. The methods' agreement is therefore also counted without it. A value “on a cluster” is a hybrid's on the slab, corrected to the named method on a cluster that is cut from it, and so isn't independent of that hybrid's."], "members": [{"member": "(001)-2×1, at the two atoms of one dimer (bare Ge and bare Ge)", "note": "Its own record lists a doubt.", "r²SCAN+rVV10": 0.82, "HSE06-D3(BJ)": 0.8, "rev-vdW-DF2": 0.91, "RPBE": 1.69, "ωB97M-V on a cluster": 1.11}, {"member": "(110), at two bonded surface atoms (bare Ge and bare Ge)", "r²SCAN+rVV10": 0.94, "HSE06-D3(BJ)": 0.98, "rev-vdW-DF2": 1.04, "RPBE": 1.71, "ωB97M-V on a cluster": 1.24}], "agreement": {"margin": 0.03, "all methods but RPBE and ωB97M-V on a cluster": {"on_each_member's_sign": {"agree": 2, "disagree": 0}, "on_each_pair's_order": {"agree": 1, "disagree": 0}}, "all methods": {"on_each_member's_sign": {"agree": 2, "disagree": 0}, "on_each_pair's_order": {"agree": 0, "disagree": 0, "too_close_to_tell": 1}}, "HSE06-D3(BJ) against r²SCAN+rVV10": {"on_each_member's_sign": {"agree": 2, "disagree": 0}, "on_each_pair's_order": {"agree": 1, "disagree": 0}, "mean_difference": 0.01, "mean_absolute_difference_as_percent_of_the_mean_size": 3.4, "mean_absolute_difference_in_changes_between_members_as_percent_of_their_mean_size": 50.0}, "rev-vdW-DF2 against r²SCAN+rVV10": {"on_each_member's_sign": {"agree": 2, "disagree": 0}, "on_each_pair's_order": {"agree": 1, "disagree": 0}, "mean_difference": 0.095, "mean_absolute_difference_as_percent_of_the_mean_size": 10.8, "mean_absolute_difference_in_changes_between_members_as_percent_of_their_mean_size": 8.3}, "RPBE against r²SCAN+rVV10": {"on_each_member's_sign": {"agree": 2, "disagree": 0}, "on_each_pair's_order": {"agree": 0, "disagree": 0, "too_close_to_tell": 1}, "mean_difference": 0.82, "mean_absolute_difference_as_percent_of_the_mean_size": 93.2, "mean_absolute_difference_in_changes_between_members_as_percent_of_their_mean_size": 83.3}, "ωB97M-V on a cluster against r²SCAN+rVV10": {"on_each_member's_sign": {"agree": 2, "disagree": 0}, "on_each_pair's_order": {"agree": 1, "disagree": 0}, "mean_difference": 0.295, "mean_absolute_difference_as_percent_of_the_mean_size": 33.5, "mean_absolute_difference_in_changes_between_members_as_percent_of_their_mean_size": 8.3}}}, {"quantity": "the saddle's energy from the gas, in eV", "methods_and_checks": ["Plane-wave PAW DFT on slabs in the DFT code, with no zero-point terms. A learned potential proposed the structures, r²SCAN+rVV10 converged them, and any other method is a single point on those. This sort of step missed our check against measurements. Against 3 measured activation energies of hydrides' and HCl's sticking on Si(001) and Ge(001), with zero-point terms added and the lowest of our mechanisms for each, r²SCAN+rVV10 was off by 0.33 eV on average (98% of their mean size), and too low in each. On the same structures the error was 0.26 eV (77%) in HSE06-D3(BJ), 0.21 eV (62%) in rev-vdW-DF2, 0.19 eV (57%) in RPBE. An apparent activation energy of sticking is only a rough measure of the saddle's energy from the gas. RPBE has no dispersion term, so can put a state that dispersion binds, as it does a large adsorbed molecule, far too high. The methods' agreement is therefore also counted without it. A value “on a cluster” is a hybrid's on the slab, corrected to the named method on a cluster that is cut from it, and so isn't independent of that hybrid's."], "members": [{"member": "(001)-2×1, at the two atoms of one dimer (bare Ge and bare Ge)", "note": "Its own record lists a doubt.", "r²SCAN+rVV10": 0.21, "HSE06-D3(BJ)": -0.06, "rev-vdW-DF2": 0.32, "RPBE": 1.69, "ωB97M-V on a cluster": 0.31}, {"member": "(110), at two bonded surface atoms (bare Ge and bare Ge)", "r²SCAN+rVV10": 0.38, "HSE06-D3(BJ)": 0.13, "rev-vdW-DF2": 0.53, "RPBE": 1.71, "ωB97M-V on a cluster": 0.49}], "agreement": {"margin": 0.03, "all methods but RPBE and ωB97M-V on a cluster": {"on_each_member's_sign": {"agree": 1, "disagree": 1}, "on_each_pair's_order": {"agree": 1, "disagree": 0}}, "all methods": {"on_each_member's_sign": {"agree": 1, "disagree": 1}, "on_each_pair's_order": {"agree": 0, "disagree": 0, "too_close_to_tell": 1}}, "HSE06-D3(BJ) against r²SCAN+rVV10": {"on_each_member's_sign": {"agree": 1, "disagree": 1}, "on_each_pair's_order": {"agree": 1, "disagree": 0}, "mean_difference": -0.26, "mean_absolute_difference_as_percent_of_the_mean_size": 88.1, "mean_absolute_difference_in_changes_between_members_as_percent_of_their_mean_size": 11.8}, "rev-vdW-DF2 against r²SCAN+rVV10": {"on_each_member's_sign": {"agree": 2, "disagree": 0}, "on_each_pair's_order": {"agree": 1, "disagree": 0}, "mean_difference": 0.13, "mean_absolute_difference_as_percent_of_the_mean_size": 44.1, "mean_absolute_difference_in_changes_between_members_as_percent_of_their_mean_size": 23.5}, "RPBE against r²SCAN+rVV10": {"on_each_member's_sign": {"agree": 2, "disagree": 0}, "on_each_pair's_order": {"agree": 0, "disagree": 0, "too_close_to_tell": 1}, "mean_difference": 1.41, "mean_absolute_difference_as_percent_of_the_mean_size": 476.3, "mean_absolute_difference_in_changes_between_members_as_percent_of_their_mean_size": 88.2}, "ωB97M-V on a cluster against r²SCAN+rVV10": {"on_each_member's_sign": {"agree": 2, "disagree": 0}, "on_each_pair's_order": {"agree": 1, "disagree": 0}, "mean_difference": 0.105, "mean_absolute_difference_as_percent_of_the_mean_size": 35.6, "mean_absolute_difference_in_changes_between_members_as_percent_of_their_mean_size": 5.9}}}, {"quantity": "the adsorption energy, in eV", "methods_and_checks": ["Plane-wave PAW DFT on slabs in the DFT code, with no zero-point terms. A learned potential proposed the structures, r²SCAN+rVV10 converged them, and any other method is a single point on those. This sort of step missed our check against measurements. Against 3 measured activation energies of hydrides' and HCl's sticking on Si(001) and Ge(001), with zero-point terms added and the lowest of our mechanisms for each, r²SCAN+rVV10 was off by 0.33 eV on average (98% of their mean size), and too low in each. On the same structures the error was 0.26 eV (77%) in HSE06-D3(BJ), 0.21 eV (62%) in rev-vdW-DF2, 0.19 eV (57%) in RPBE. An apparent activation energy of sticking is only a rough measure of the saddle's energy from the gas. RPBE has no dispersion term, so can put a state that dispersion binds, as it does a large adsorbed molecule, far too high. The methods' agreement is therefore also counted without it. A value “on a cluster” is a hybrid's on the slab, corrected to the named method on a cluster that is cut from it, and so isn't independent of that hybrid's."], "members": [{"member": "(001)-2×1, at the two atoms of one dimer (bare Ge and bare Ge)", "note": "Its own record lists a doubt.", "r²SCAN+rVV10": -0.61, "HSE06-D3(BJ)": -0.86, "rev-vdW-DF2": -0.59, "RPBE": 0.25, "ωB97M-V on a cluster": -0.8}, {"member": "(110), at two bonded surface atoms (bare Ge and bare Ge)", "r²SCAN+rVV10": -0.57, "HSE06-D3(BJ)": -0.86, "rev-vdW-DF2": -0.51, "RPBE": 0.44, "ωB97M-V on a cluster": -0.75}], "agreement": {"margin": 0.03, "all methods but RPBE and ωB97M-V on a cluster": {"on_each_member's_sign": {"agree": 2, "disagree": 0}, "on_each_pair's_order": {"agree": 0, "disagree": 0, "too_close_to_tell": 1}}, "all methods": {"on_each_member's_sign": {"agree": 0, "disagree": 2}, "on_each_pair's_order": {"agree": 0, "disagree": 0, "too_close_to_tell": 1}}, "HSE06-D3(BJ) against r²SCAN+rVV10": {"on_each_member's_sign": {"agree": 2, "disagree": 0}, "on_each_pair's_order": {"agree": 0, "disagree": 0, "too_close_to_tell": 1}, "mean_difference": -0.27, "mean_absolute_difference_as_percent_of_the_mean_size": 45.8, "mean_absolute_difference_in_changes_between_members_as_percent_of_their_mean_size": 100.0}, "rev-vdW-DF2 against r²SCAN+rVV10": {"on_each_member's_sign": {"agree": 2, "disagree": 0}, "on_each_pair's_order": {"agree": 1, "disagree": 0}, "mean_difference": 0.04, "mean_absolute_difference_as_percent_of_the_mean_size": 6.8, "mean_absolute_difference_in_changes_between_members_as_percent_of_their_mean_size": 100.0}, "RPBE against r²SCAN+rVV10": {"on_each_member's_sign": {"agree": 0, "disagree": 2}, "on_each_pair's_order": {"agree": 1, "disagree": 0}, "mean_difference": 0.935, "mean_absolute_difference_as_percent_of_the_mean_size": 158.5, "mean_absolute_difference_in_changes_between_members_as_percent_of_their_mean_size": 375.0}, "ωB97M-V on a cluster against r²SCAN+rVV10": {"on_each_member's_sign": {"agree": 2, "disagree": 0}, "on_each_pair's_order": {"agree": 1, "disagree": 0}, "mean_difference": -0.185, "mean_absolute_difference_as_percent_of_the_mean_size": 31.4, "mean_absolute_difference_in_changes_between_members_as_percent_of_their_mean_size": 25.0}}}, {"quantity": "the reaction energy, in eV", "methods_and_checks": ["Plane-wave PAW DFT on slabs in the DFT code, with no zero-point terms. A learned potential proposed the structures, r²SCAN+rVV10 converged them, and any other method is a single point on those. This sort of step missed our check against measurements. Against 3 measured activation energies of hydrides' and HCl's sticking on Si(001) and Ge(001), with zero-point terms added and the lowest of our mechanisms for each, r²SCAN+rVV10 was off by 0.33 eV on average (98% of their mean size), and too low in each. On the same structures the error was 0.26 eV (77%) in HSE06-D3(BJ), 0.21 eV (62%) in rev-vdW-DF2, 0.19 eV (57%) in RPBE. An apparent activation energy of sticking is only a rough measure of the saddle's energy from the gas. RPBE has no dispersion term, so can put a state that dispersion binds, as it does a large adsorbed molecule, far too high. The methods' agreement is therefore also counted without it. A value “on a cluster” is a hybrid's on the slab, corrected to the named method on a cluster that is cut from it, and so isn't independent of that hybrid's."], "members": [{"member": "(001)-2×1, at the two atoms of one dimer (bare Ge and bare Ge)", "note": "Its own record lists a doubt.", "r²SCAN+rVV10": -2.36, "HSE06-D3(BJ)": -2.76, "rev-vdW-DF2": -1.98, "RPBE": -0.66}, {"member": "(110), at two bonded surface atoms (bare Ge and bare Ge)", "r²SCAN+rVV10": -1.98, "HSE06-D3(BJ)": -2.38, "rev-vdW-DF2": -1.59, "RPBE": -0.17}], "agreement": {"margin": 0.03, "all methods but RPBE": {"on_each_member's_sign": {"agree": 2, "disagree": 0}, "on_each_pair's_order": {"agree": 1, "disagree": 0}}, "all methods": {"on_each_member's_sign": {"agree": 2, "disagree": 0}, "on_each_pair's_order": {"agree": 1, "disagree": 0}}, "HSE06-D3(BJ) against r²SCAN+rVV10": {"on_each_member's_sign": {"agree": 2, "disagree": 0}, "on_each_pair's_order": {"agree": 1, "disagree": 0}, "mean_difference": -0.4, "mean_absolute_difference_as_percent_of_the_mean_size": 18.4, "mean_absolute_difference_in_changes_between_members_as_percent_of_their_mean_size": 0.0}, "rev-vdW-DF2 against r²SCAN+rVV10": {"on_each_member's_sign": {"agree": 2, "disagree": 0}, "on_each_pair's_order": {"agree": 1, "disagree": 0}, "mean_difference": 0.385, "mean_absolute_difference_as_percent_of_the_mean_size": 17.7, "mean_absolute_difference_in_changes_between_members_as_percent_of_their_mean_size": 2.6}, "RPBE against r²SCAN+rVV10": {"on_each_member's_sign": {"agree": 2, "disagree": 0}, "on_each_pair's_order": {"agree": 1, "disagree": 0}, "mean_difference": 1.75, "mean_absolute_difference_as_percent_of_the_mean_size": 80.9, "mean_absolute_difference_in_changes_between_members_as_percent_of_their_mean_size": 28.9}}}]}